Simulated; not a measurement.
{"formula": "HfTiO4", "space_group": "I-4m2", "property": "elastic stiffness", "method": {"name": "r²SCAN, from the stresses under small strains with the atoms relaxed, at 0 K", "program": "dft", "known_error": "In our tests of r²SCAN on semiconductors and insulators without moments, the bulk modulus was typically 6% from the measured one (167 crystals), and the shear modulus 4%, mostly too high (57)."}, "notes": ["The values leave out spin–orbit coupling.", "The remaining notes are on the crystal's structure and ground state.", "The gap in r²SCAN is typically 20 to 30% too narrow, by our tests."], "caution": "Some of these results are doubtful; see the notes after them.", "values": {"bulk_modulus_GPa": null, "shear_modulus_GPa": null, "young_modulus_GPa": null, "poisson_ratio": null, "elastically_stable": null, "elastic_constants_GPa": null, "density_g_per_cm3": 6.33}, "measured": ["Measured on HfTiO4 (Pbcn): density 7.21 g/cm³."], "structure": {"cell": {"a": 3.889, "c": 10.081}, "sites": [["Hf", "2a", 0, 0, 0], ["Ti", "2c", 0, 0.5, 0.25], ["O", "4e", 0, 0, 0.2131], ["O", "4f", 0, 0.5, 0.0546]], "relaxed_in": "r²SCAN", "starting_structure": "a calculated one from the Open Quantum Materials Database"}, "ground_state": {"method": "r²SCAN", "program": "dft", "energy_above_hull_meV_per_atom": 46, "magnetic_order": "none"}, "notes_on_the_results": {"notes": ["Two cells with opposite strains lie on average 1.02 meV per atom lower than they would if their stress were linear in the strain, so the stresses give no reliable elastic constants. That happens where the structure is a shallow saddle at 0 K, so that a small strain of either sign tips its atoms off their places.", "A linear fit to the stresses all the same gives, in GPa, C₁₁ = 346, C₁₂ = 112, C₁₃ = 143, C₃₃ = 227, C₄₄ = 36.9, C₆₆ = 50.9 (atoms relaxed under strains of about 1%, x along a and y in the plane of a and b). Hill's mean of those gives a bulk modulus of 188 GPa and a shear modulus of 54.8 GPa. These numbers may be far off, and don't count as results.", "The remaining notes are on the crystal's structure and ground state.", "Another structure of this formula, one from the Materials Project in space group P1, lies 17 meV per atom below the crystal."]}, "run_times": {"this_property": ["r²SCAN relaxation in a fixed cell for the elastic constants, 5 runs (6 atoms, 243 k-points): from 7 s (1 step) to 39 s (10 steps) on 4 vCPUs (AMD EPYC), summing to 1.9 min."]}}